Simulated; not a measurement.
{"formula": "Ba2PuZrO6", "space_group": "Fm-3m", "property": "electric field gradients and quadrupole couplings", "method": {"name": "r²SCAN+U (U = 1 eV on Pu)", "program": "dft", "known_error": "In our tests on 74 crystals, none a known magnet or with a U, 83 quadrupole couplings lay typically 10% from the measured ones, but small ones can be far off, and in four salts with nearly degenerate d orbitals Fe's Mössbauer splittings were mostly 1.6 to 3 times too large."}, "notes": ["The gradients are for atoms at rest. Vzz is the tensor's principal value of largest size. A coupling is the size of eQVzz/h, for the isotope's tabulated quadrupole moment Q (Stone, IAEA, INDC(NDS)-0833, 2021).", "Spin–orbit coupling is left out, which can move the gradients at and beside Pu. In our tests it moved some heavy elements' by next to nothing, and Bi's in Bi₂Se₃ by over half.", "The gradients are those of the magnetic state, whose order, uneven filling of the orbitals or slight distortion can give a site a gradient or an asymmetry that the structure's symmetry forbids. Where it makes a site's atoms differ, the largest is given. An NQR line leaves out the hyperfine field of that order, which would split it.", "The remaining notes are on the crystal's structure and ground state.", "With spin–orbit coupling a gap in r²SCAN+U is usually too narrow, so it needn't be nearer the real one than the gap without.", "r²SCAN+U can choose the wrong magnetic order, or give one to a crystal that really has none."], "caution": "The crystal's structure or ground state is in some doubt; see the notes after the results.", "values": {"sites": {"Ba": {"Vzz_1e21_V_per_m2": 0.48, "asymmetry": 0.0, "isotope": "137Ba", "quadrupole_coupling_size_MHz": 2.75, "highest_NQR_line_MHz": 1.37}, "Pu": {"Vzz_1e21_V_per_m2": null}, "Zr": {"Vzz_1e21_V_per_m2": 1.21, "asymmetry": 0.0, "isotope": "91Zr", "quadrupole_coupling_size_MHz": 5.14, "highest_NQR_line_MHz": 1.54}, "O": {"Vzz_1e21_V_per_m2": -1.15, "asymmetry": 0.43, "Vzz_axis": "along its bonds to Pu and Zr", "isotope": "17O", "quadrupole_coupling_size_MHz": 0.711, "highest_NQR_line_MHz": 0.206}}}, "structure": {"cell": {"a": 8.622}, "sites": [["Ba", "8c", 0.25, 0.25, 0.25], ["Pu", "4a", 0, 0, 0], ["Zr", "4b", 0.5, 0.5, 0.5], ["O", "24e", 0.2569, 0, 0]], "relaxed_in": "r²SCAN+U (U = 1 eV on Pu)", "starting_structure": "a calculated one from the Open Quantum Materials Database"}, "ground_state": {"method": "r²SCAN+U", "program": "dft", "energy_above_hull_meV_per_atom": 24, "magnetic_order": "antiferromagnetic"}, "notes_on_the_results": {"notes": ["In 10²¹ V/m², Vzz comes out as −24.6 (asymmetry 0.00) at Pu. That isn't given as a value, since the f shell may be partly filled, and this calculation can't be relied on for which of its orbitals are filled.", "By Löwdin's projections, O's p orbital along the axis of Vzz holds 1.63 electrons, and the two across it 1.65 each on average. These counts move charge from anions to cations, so they compare only between sites with like neighbours, and to about 0.03 electron. In our tests an imbalance of under 0.2 electron followed the gradient poorly.", "The remaining notes are on the crystal's structure and ground state.", "The ground state's moments on plutonium are the spins alone, without the orbital moments that spin–orbit coupling brings. The real moments on plutonium, and their order, may be quite different, or they may vanish.", "An order of the f orbitals strains the crystal by up to 0.6% and shifts atoms by up to 0.04 Å, which is averaged out in the structure that is given.", "The electrons with a U may settle in several states, and this is the lowest that a search found in this cell."]}, "run_times": {"this_property": ["r²SCAN+U single point with electric field gradients (20 atoms, 108 k-points, spin-polarised): 46 s on 16 vCPUs (Intel Xeon).", "r²SCAN+U single point (20 atoms, 108 k-points, spin-polarised): 51 s on 16 vCPUs (Intel Xeon).", "Together these used 26 vCPU-minutes."]}}